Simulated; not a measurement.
{"formula": "Ba2Fe(BO3)2", "space_group": "P-1", "property": "effective masses", "method": {"name": "r²SCAN+U without spin–orbit coupling or phonons, as the bare bands' conductivity masses, averaged over each edge's carriers at 300 K", "program": "The DFT code and BoltzTraP2 26.3.1", "known_error": "We have no test on magnets or on bands as narrow as its electrons' and holes', whose masses depend strongly on the functional and the U, and whose real carriers often hop as small polarons."}, "notes": ["A carrier's mass is the harmonic mean over directions.", "The distance to the next band is the least at one k-point, among the states within 0.1 eV of the edge.", "The moments are held in their order, which a real crystal may have lost at 300 K. Another order, even of nearly the same energy, can halve or double a heavy mass.", "Values are capped at 50 mₑ. A heavier mass is only rough, and the interpolation's noise can make it far too light.", "These masses can depend strongly on the U, and with the same U two codes differed by a quarter in one of our tests. Real carriers in such a crystal may hop as small polarons, which are left out.", "The remaining notes are on the crystal's structure and ground state.", "In our tests on oxides, the gap in r²SCAN with a U missed measured ones by 0.5 eV on average, and was about as often too wide as too narrow.", "r²SCAN+U can choose the wrong magnetic order, or give one to a crystal that really has none."], "caution": "The crystal's structure or ground state is in some doubt; see the notes after the results.", "values": {"electron_mass_mₑ": 32, "electron_masses_by_direction_mₑ": {"along [110]": 12, "at 22° from the normal to the ab plane": "over 50", "at 19° from [1−1−1]": "over 50"}, "electron_density_of_states_mass_mₑ": 21, "effective_density_of_conduction_states_at_300_K_per_cm3": 2.4e+21, "distance_to_the_next_conduction_band_of_its_spin_eV": 0.01, "hole_mass_mₑ": 8.5, "hole_masses_by_direction_mₑ": {"along [110]": 3.5, "at 3° from [011]": 16, "at 12° from [101]": "over 50"}, "hole_density_of_states_mass_mₑ": 9.8, "effective_density_of_valence_states_at_300_K_per_cm3": 7.7e+20, "distance_to_the_next_valence_band_of_its_spin_eV": 1.18}, "structure": {"cell": {"a": 5.308, "b": 5.427, "c": 6.29, "alpha": 113.44, "beta": 91.01, "gamma": 118.65}, "sites": [["Ba", "2i", 0.2146, 0.4286, 0.6799], ["Fe", "1a", 0, 0, 0], ["B", "2i", 0.4258, 0.8576, 0.2317], ["O", "2i", 0.2703, 0.9798, 0.7401], ["O", "2i", 0.2711, 0.5467, 0.189], ["O", "2i", 0.2757, 0.0129, 0.2421]], "relaxed_in": "r²SCAN+U (U = 2.5 eV on Fe)", "starting_structure": "a calculated one from the Alexandria database"}, "ground_state": {"method": "r²SCAN+U", "program": "dft", "energy_above_hull_meV_per_atom": 0, "magnetic_order": "antiferromagnetic"}, "notes_on_the_results": {"notes": ["Electrons: 12.2 mₑ along [110], 120 at 22° from the normal to the ab plane and 560 at 19° from [1−1−1], with a harmonic mean of 32.4. Their density-of-states mass, with all bands and valleys, is 21.1 mₑ. At the edge's own wavevector, the next band of its spin lies 0.13 eV higher. Among the states within 0.1 eV of the edge, that vertical distance falls to about 0.01 eV.", "Holes: 3.48 mₑ along [110], 15.8 at 3° from [011] and 1600 at 12° from [101], with a harmonic mean of 8.53. Their density-of-states mass, with all bands and valleys, is 9.84 mₑ. At the edge's own wavevector, the next band of its spin lies 1.24 eV lower. Among the states within 0.1 eV of the edge, that vertical distance falls to about 1.18 eV.", "The magnetic cell is twice as large as the crystal's primitive cell. That folds the bands, so the next band can be the same one, brought from another wavevector.", "The remaining notes are on the crystal's structure and ground state.", "The lowest calculated mixture of competing phases rests on the fitted energy of Fe, with which that metal's compounds are usually off by 0.1 eV for each of its atoms, and seldom by over 0.3. Alloys and other metal-rich compounds of Fe are left out in r²SCAN+U, and one of them might lower the mixture."]}, "run_times": {"this_property": ["r²SCAN+U single point with band energies, 5 runs (22 atoms, 168 k-points, spin-polarised): from 26 s (bands at 2 k-points) to 76 s (bands at 320 k-points) on 16 vCPUs (AMD EPYC), summing to 4.8 min.", "BoltzTraP2, band interpolation and Boltzmann transport (22 atoms, 8 bands, 361 irreducible k-points): 5 s on 4 vCPUs (AMD EPYC).", "Together these used 77 vCPU-minutes."]}}